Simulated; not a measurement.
{"formula": "Ba2PuNbO6", "space_group": "C2/m", "property": "Bader charges", "method": {"name": "r²SCAN+U (U = 1 eV on Pu), with Bader's analysis of the density", "program": "our DFT code", "known_error": "In our tests on over 100 crystals, our DFT code's and VASP's mean charges of an element differed by 0.01 e in the median, and by about 0.3 e at most, in perchlorates, where our DFT code's match a calculation with all the electrons."}, "notes": ["A Bader charge is not an oxidation state: in a salt it's usually smaller, and in an alloy it also counts how the atoms share the space.", "Our own script averages the atoms' charges, and gives any maximum of the density on a bond between two like atoms of a non-metal or metalloid to those atoms.", "The values leave out spin–orbit coupling.", "The remaining notes are on the crystal's structure and ground state.", "With spin–orbit coupling a gap in r²SCAN+U is usually too narrow, so it needn't be nearer the real one than the gap without.", "r²SCAN+U can choose the wrong magnetic order, or give one to a crystal that really has none."], "caution": "The crystal's structure or ground state is in some doubt; see the notes after the results.", "values": {"mean_charges_e": {"Ba": 1.58, "Pu": 2.08, "Nb": 2.84, "O": -1.35}, "mean_basin_volumes_Å3": {"Ba": 23.3, "Pu": 17.3, "Nb": 8.9, "O": 14.1}}, "structure": {"cell": {"a": 10.442, "b": 6.042, "c": 6.119, "beta": 125.34}, "sites": [["Ba", "4i", 0.2479, 0, 0.7441], ["Pu", "2a", 0, 0, 0], ["Nb", "2d", 0, 0.5, 0.5], ["O", "4i", 0.2691, 0, 0.2094], ["O", "8j", 0.0327, 0.2663, 0.3044]], "relaxed_in": "r²SCAN+U (U = 1 eV on Pu)", "starting_structure": "a calculated one, made by putting other elements into a structure from the Materials Project or the Crystallography Open Database and relaxing it with the learned potential PET-OMat"}, "ground_state": {"method": "r²SCAN+U", "program": "our DFT code", "energy_above_hull_meV_per_atom": 0, "magnetic_order": "antiferromagnetic"}, "notes_on_the_results": {"notes": ["The remaining notes are on the crystal's structure and ground state.", "The ground state's moments on plutonium are the spins alone, without the orbital moments that spin–orbit coupling brings. The real moments on plutonium, and their order, may be quite different, or they may vanish.", "An order of the f orbitals shifts atoms by up to 0.06 Å, which is averaged out in the structure that is given."]}, "run_times": {"this_property": ["Our DFT code, r²SCAN+U single point with Bader charges (20 atoms, 108 k-points, spin-polarised): 63 s on 16 vCPUs (AMD EPYC)."]}}